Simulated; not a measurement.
{"formula": "MnFeAlB2", "space_group": "Amm2", "property": "plasma frequency and Fermi velocity", "method": {"name": "r²SCAN", "program": "The DFT code and BoltzTraP2 26.3.1", "known_error": "In our tests on 28 metals, its plasma frequencies missed the measured ones by 13% in the median and were mostly too high, most of all in the magnets Fe and FeSn, at 1.7 and 2.6 times the measured."}, "notes": ["BoltzTraP2 interpolated the bands from 918 irreducible k-points. The sums over the Fermi surface are at 300 K, without spin–orbit coupling. The plasma frequency is Drude's, unscreened. All electrons are taken to have one mean free path λ, which isn't calculated. Correlations that make electrons heavier are left out.", "These are the figures of the magnetic order that is given, and can change much with that order.", "The remaining notes are on the crystal's structure and ground state.", "r²SCAN puts the magnetic metals Cr, Fe and Co too low in energy beside many of their compounds, so one that has been made can seem unstable, most of all where that element is among its competing phases.", "r²SCAN can give a metal moments that are too large, or that the real one lacks, and can choose the wrong order."], "values": {"plasma_frequency_eV": 2.47, "rms_fermi_velocity_1e5_m_per_s": 3.0, "resistivity_times_mean_free_path_1e-16_ohm_m2": 25.7, "lowest_plasma_frequency_eV": 2.05, "highest_plasma_frequency_eV": 2.8, "resistivity_times_mean_free_path_along_best_axis_1e-16_ohm_m2": 20.3, "resistivity_times_mean_free_path_along_worst_axis_1e-16_ohm_m2": 35.0}, "structure": {"cell": {"a": 2.837, "b": 2.922, "c": 11.085}, "sites": [["Mn", "2a", 0, 0, 0], ["Fe", "2a", 0, 0, 0.2928], ["Al", "2b", 0.5, 0, 0.6475], ["B", "2b", 0.5, 0, 0.441], ["B", "2b", 0.5, 0, 0.8537]], "relaxed_in": "r²SCAN", "starting_structure": "a calculated one from the Open Quantum Materials Database"}, "ground_state": {"method": "r²SCAN", "program": "dft", "energy_above_hull_meV_per_atom": 3, "magnetic_order": "antiferromagnetic"}, "notes_on_the_results": {"notes": ["The plasma frequency is 2.80 eV along b, 2.50 along c and 2.05 along a, with a root mean square of 2.47. On their own k-mesh, these sums have 0.24 states per eV and atom at the Fermi level.", "The resistivity times λ is 20.3 × 10⁻¹⁶ Ω m² along b, 25.8 along c and 35.0 along a, with a harmonic mean of 25.7."]}, "run_times": {"this_property": ["r²SCAN single point with band energies, 5 runs (10 atoms, 1,120 k-points, spin-polarised): from 15 s (bands at 168 k-points) to 32 s (bands at 918 k-points) on 16 vCPUs (AMD EPYC), summing to 1.8 min.", "BoltzTraP2, band interpolation and Boltzmann transport, 3 runs (10 atoms, 10 bands): from 5 s (168 irreducible k-points) to 10 s (918 irreducible k-points) on 4 vCPUs (AMD EPYC), summing to 21 s.", "Together these used 30 vCPU-minutes."]}}